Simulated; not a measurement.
{"fragment": "Mo(CH2CHCHCH2)3", "formula": "MoC12H18", "covered_by": "O*, 16 in the cell, or 9.1 a nm²", "face": "Mo(110)", "about": "Part of a network of reactions for the thermal atomic layer deposition of Mo on itself. The slab was cut from the crystal at rev-vdW-DF2's lattice (a = 3.149 Å), and is 6.7 Å thick, with its lowest 50% of atoms held. In rev-vdW-DF2's tests of this slab with Cl, CO and an adatom, a finer k-mesh than the energies' moved an energy of adsorption by up to 0.03 eV (1.5%), a wider cell (where the site was the same) by 0.02 eV (0.8%), and more held layers by 0.02 eV (0.9%), where the percentages are of those energies' mean size. ", "method": "Plane-wave PAW DFT in our DFT code. rev-vdW-DF2 made the structures and vibrations, from starts that learned potentials proposed, and r²SCAN+rVV10, optB88-vdW and RPBE are single points on those structures. optB88-vdW is close kin to rev-vdW-DF2, so their agreement shows little. RPBE has no dispersion, so it binds large fragments too weakly, to the slab and to each other. A star marks what is adsorbed. Energies are electronic, with no zero-point energy unless they say so. PET-MAD ran with D3 dispersion. The slab is Mo100, with its lowest 50 atoms held, in a cell of 1.75 nm² by 25 Å, with a dipole correction. Its k-mesh is 2×2 shifted for structures and 3×3 for energies, which are extrapolated from a Gaussian smearing of 0.2 eV. Each energy had a search for lower electronic states. rev-vdW-DF2's also tested for a magnet, and the other methods have spin only where it found one. In a bond or a structure the slab's atoms are marked (s) and the layer's (l), and z is from the slab's highest atom under the layer alone. Atoms count as bonded within 1.22 times the sum of their covalent radii plus 0.1 Å, and hollows of different stacking aren't told apart. Wavenumbers are with the slab held still, so by the reduced mass the stretch of a bond to one of its atoms is too low, by up to about half where that atom is much the lighter. The layer is held still too, so the stretch of a heavy atom's bond to one of its light atoms can be several times too low. The layer's copies are spectators, and whatever the equation names is added to them. Every structure has that same count, which stay whole on the slab but are arranged anew, and its energy is taken against the layer alone, as its own search arranged it, which needn't be the lowest way. What is added can squeeze the spectators into the rest of a small cell, which can cost more than on a wide face at this coverage. Only a metal atom that is added, bare or in a complex, may bond to spectators, and not if one of its ligands is their like. Any other bond to one counts as another species, and so as another step. Whether such a layer would form, or last at a process's temperature, isn't tested here.", "the_layer_alone_in_rev-vdW-DF2": {"copies_by_their_bonds": {"O to 3 Mo": 15, "O to 4 Mo": 1}}, "known_errors": ["Against 9 binding energies of H, O and small molecules on Ru, Rh and Ir, derived from measurements, the mean absolute error was 0.33 eV (29% of the mean size) in rev-vdW-DF2, 0.49 (43%) in r²SCAN+rVV10, 0.33 (29%) in optB88-vdW and 0.29 (25%) in RPBE. In rev-vdW-DF2, all of them were too strong. RPBE's error is mostly that of NH₃ and two alkanes, which it binds too weakly or not at all. In rev-vdW-DF2, 7 differences between them of over 0.2 eV (0.61 on average) were 25% off, and 100% had the right sign. So rev-vdW-DF2 missed our pass mark (0.2 eV and 25%, with differences under 50% off and 85% right in sign). Trends between faces are barely tested. No measured case had a halogen, a precursor or a large ligand, or was on Mo or a compound.", "In all 26 whole reactions that were checked against tabulated enthalpies (of metal halides, carbonyls and RuO₄), all four methods put the way from the gaseous precursor to the film too far uphill, by a mean 1.6 to 1.9 eV a molecule (47% to 57% of the mean size). Their spread doesn't show this error, and how it's shared among the steps is unknown.", "That check is of clean faces. Among spectators only two values were checked, water's binding among O on Ru and CO's barrier to burning among O on Rh (with 0.44 of a layer, against the measured 0.5), and the mean absolute error was 0.18 eV (20% of the mean size) in rev-vdW-DF2, 0.33 (37%) in r²SCAN+rVV10, 0.18 (21%) in optB88-vdW and 0.27 (30%) in RPBE. These are too few for a pass.", "A lower arrangement may exist. A fragment that is no step's reactant has seldom had such a start.", "Of 161 random states and tops on covered faces, a search twice as long from another seed found one lower by over 0.1 eV for 29 (18%), by 1.12 eV at most, and only a higher one for 25. It found one for 1 of the 2 that had none.", "In 14 random cases with no spin in the narrower cells, VASP's r²SCAN+rVV10 gave the saddles' heights over their two ends within 0.008 eV of this program's on average (1.0% of their mean size), and 0.04 eV at worst."], "search": "The learned potential PET-MAD relaxed 56 starts, and then 56 changes to the lowest. The starts brought the free molecule down onto the layer or into a hole in it, or took its poses from the clean face, so a lower form may lie behind a barrier. One more had DFT's state on the clean face, held while the spectators settled. Some were set aside, as it broke up (1 start). Another learned potential relaxed the lowest again. DFT relaxed 4 of the proposed structures.", "reaction": "Mo(CH2CHCHCH2)3(g) → Mo(CH2CHCHCH2)3*", "its_energy_eV": {"covered": {"rev-vdW-DF2": -2.6, "r²SCAN+rVV10": -3.14, "optB88-vdW": -2.24, "RPBE": 1.04, "range": "4.18 eV, 185% of their mean size (0.90 eV without RPBE)", "signs": "differ, but only by RPBE's"}, "clean": {"rev-vdW-DF2": -6.94, "r²SCAN+rVV10": -7.72, "optB88-vdW": -6.38, "RPBE": -3.65}}, "rise_from_the_clean_face_eV": {"rev-vdW-DF2": 4.34, "r²SCAN+rVV10": 4.58, "optB88-vdW": 4.13, "RPBE": 4.68, "range": "0.55 eV, 12% of their mean size (0.45 eV without RPBE)", "signs": "agree"}, "entrance": "PET-MAD pressed the molecule through the layer onto the slab and lifted it off in several ways, and DFT relaxed only the highest point of the lowest one or two, with the height of its centre held and springs that keep its bonds from stretching far, which can raise it. A point whose layer then moved by over 0.8 Å is passed over, so the easiest way in may be lower. It lay 2.1 Å from the slab, and at -0.04 eV against the free molecule in rev-vdW-DF2. So no clear barrier over the gas was seen, but the potential may hide one further in. In rev-vdW-DF2 it takes 1.6 eV/Å to hold it there, so it's on a steep slope, and the top lies elsewhere.", "in_rev-vdW-DF2": {"bonded": "Mo to 4 Mo; C to 2 Mo (×6); H to 1 Mo (×2); C to 1 Mo (×2); Mo to a spectator's O", "bonded_on_the_clean_face": "Mo to 4 Mo; C to 3 Mo (×5); H to 1 Mo (×6); C to 1 Mo (×5); C to 2 Mo", "bonds_to_the_slab_Å": {"Mo1–Mo(s)": [2.74, 2.83, 2.96, 3.17], "C2–Mo(s)": [2.25, 2.49], "H4–Mo(s)": [2.15], "C5–Mo(s)": [2.31], "C7–Mo(s)": [2.24], "C9–Mo(s)": [2.36, 2.65], "C22–Mo(s)": [2.32, 2.37], "H23–Mo(s)": [2.1], "C25–Mo(s)": [2.42, 2.64], "C27–Mo(s)": [2.25, 2.56], "C29–Mo(s)": [2.38, 2.59]}, "own_bonds_Å": {"Mo1–C5": 2.47, "C2–C5": 1.49, "Mo1–H6": 1.95, "C5–H6": 1.15, "C5–C7": 1.48, "C7–C9": 1.44, "Mo1–C12": 2.32, "Mo1–C15": 2.3, "C12–C15": 1.42, "Mo1–C17": 2.34, "C15–C17": 1.43, "Mo1–C19": 2.42, "C17–C19": 1.4, "Mo1–C22": 2.47, "C22–H23": 1.14, "Mo1–H24": 2.0, "C22–H24": 1.16, "C22–C25": 1.49, "C25–C27": 1.44, "C27–C29": 1.44}, "bader_charge_e": -1.08, "bader_charges_e": {"Mo1": 0.97, "C2": -0.36, "C5": -0.31, "C7": -0.17, "C9": -0.3, "C12": -0.17, "C15": -0.13, "C17": -0.11, "C19": -0.17, "C22": -0.44, "C25": -0.18, "C27": -0.24, "C29": -0.26}, "work_function_eV": {"the_layer_alone": 5.62, "with_it": 4.7}, "wavenumbers_cm-1": "89 104 135 139 151 164 180 202 225 232 244 255 284 287 291 308 338 342 344 390 395 402 437 441 469 491 494 512 546 618 641 677 720 732 748 749 789 811 842 847 852 884 893 900 917 927 934 949 958 971 982 1038 1048 1052 1058 1080 1100 1126 1131 1171 1176 1190 1222 1232 1241 1337 1362 1371 1380 1405 1414 1433 1466 1468 1492 2335 2370 2517 2685 2891 2981 2994 3001 3020 3023 3038 3059 3064 3073 3091 3101 3124 3143", "to_the_nearest_spectators_Å": ["Mo1–O(l) 2.19", "H28–O(l) 2.33", "H10–O(l) 2.40"], "structure_Å": "Mo1 0.00 0.00 2.04; C2 2.58 -2.43 1.76; H3 3.28 -1.83 2.37; H4 2.84 -3.51 1.94; C5 1.13 -2.19 1.96; H6 1.01 -1.46 2.84; C7 0.32 -3.42 2.06; H8 0.78 -4.27 2.57; C9 -1.12 -3.44 1.93; H10 -1.62 -4.29 2.39; H11 -1.64 -2.49 2.07; C12 -1.02 -0.86 3.94; H13 -0.86 -1.91 4.18; H14 -2.06 -0.56 3.85; C15 -0.03 0.08 4.34; H16 0.85 -0.22 4.92; C17 -0.15 1.43 3.90; H18 0.66 2.13 4.10; C19 -1.23 1.80 3.09; H20 -1.29 2.82 2.72; H21 -2.20 1.30 3.17; C22 2.17 1.16 1.77; H23 3.14 0.56 1.78; H24 1.78 0.61 2.72; C25 2.49 2.59 1.98; H26 3.40 2.86 2.53; C27 1.46 3.59 1.89; H28 0.41 3.22 1.91; C29 1.71 5.00 1.97; H30 2.59 5.36 2.51; H31 0.81 5.61 2.13; Mo(s) -0.83 -1.46 -0.24; Mo(s) -1.72 1.07 -0.12; Mo(s) 1.82 -1.45 -0.11; Mo(s) 0.98 1.19 -0.22; Mo(s) 2.92 -3.98 -0.15; Mo(s) -0.01 -4.10 -0.05; Mo(s) -2.70 -4.00 -0.12; Mo(s) 3.62 1.41 -0.09; Mo(s) 2.67 4.02 0.03; Mo(s) 0.04 3.70 -0.25; Mo(s) 1.73 6.55 -0.12; O(l) -1.94 -0.53 1.18; O(l) -1.24 4.62 1.04; O(l) -3.12 -5.63 1.08"}, "doubts": ["Some of these results are doubtful; see the notes after them."], "notes_on_the_results": {"doubts": ["In rev-vdW-DF2 1 of 7 starts of Mo(CH2CHCHCH2)3* on the clean face didn't stay as they were. The lowest of those became Mo(CH2CHCHCH2)2(CH2CHCHCH)* + H*, 3.44 eV above the given state, which may be short-lived."]}, "run_times": ["a search for a fragment's layers with the learned potential PET-MAD (137 atoms): 3,365 s on 16 vCPUs (AMD EPYC).", "anneals by molecular dynamics, and relaxations with a learned potential, and not DFT (116 atoms): 121 s on one shared H100.", "relaxations with a learned potential, and not DFT, 2 runs (116 to 147 atoms): 2 s each on one shared H100.", "rev-vdW-DF2 relaxation of a slab in our DFT code, 8 runs (116 to 147 atoms): 97 to 2,618 s each on 16 vCPUs (AMD EPYC, Intel Xeon).", "rev-vdW-DF2 single point on a slab in our DFT code, with a search for lower electronic states, 4 runs (116 atoms): 46 to 705 s each on 16 vCPUs (AMD EPYC).", "a search for a fragment's poses with the learned potential PET-MAD (131 atoms): 1,728 s on 16 vCPUs (Intel Xeon).", "a search for a fragment's poses among spectators with the learned potential PET-MAD (147 atoms): 2,079 s on 16 vCPUs (Intel Xeon).", "a search for spectators' places around a held fragment with the learned potential PET-MAD (147 atoms): 183 s on 16 vCPUs (Intel Xeon).", "r²SCAN+rVV10 single point on a slab in our DFT code, with a search for lower electronic states, 4 runs (116 to 147 atoms): 399 to 1,474 s each on 16 vCPUs (AMD EPYC, Intel Xeon).", "optB88-vdW single point on a slab in our DFT code, with a search for lower electronic states, 4 runs (116 to 147 atoms): 96 to 256 s each on 16 vCPUs (AMD EPYC, Intel Xeon).", "RPBE single point on a slab in our DFT code, with a search for lower electronic states, 4 runs (116 to 147 atoms): 96 to 143 s each on 16 vCPUs (AMD EPYC, Intel Xeon).", "a run of our DFT code that needed more memory, 3 runs (116 to 147 atoms): 295 to 704 s each on 16 vCPUs (AMD EPYC, Intel Xeon).", "rev-vdW-DF2 single point on a slab in our DFT code, with a search for lower electronic states, 3 runs (116 to 147 atoms): 346 to 758 s each on 32 vCPUs (AMD EPYC, Intel Xeon).", "rev-vdW-DF2 force constants of an adsorbate by finite differences in our DFT code, 6 runs (147 atoms): 1,195 to 2,617 s each on 16 vCPUs (AMD EPYC, Intel Xeon).", "rev-vdW-DF2 relaxation with a molecule's height held in our DFT code, with the learned potential PET-MAD choosing the steps (147 atoms): 1,496 s on 16 vCPUs (Intel Xeon)."]}